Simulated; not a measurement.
{"formula": "CuMnTe4O10", "space_group": "P4_2/nbc", "property": "magnetic ground state among collinear orders", "method": {"name": "r²SCAN+U (U = 1.7 eV on Mn)", "program": "dft", "known_error": "On oxides and halides with a U in our tests, it told rightly whether a magnet has a net moment or is an antiferromagnet in 158 of 184, missed measured ordered moments by 0.3 μB on average, and gave an order to 10 of 11 that really have none. Its competing phases and elements may have used one too. Put on one zero, their energies agreed within 0.13 meV per atom in nine of ten, but about one magnetic run in fifty ended in another state."}, "notes": ["The moments are spins alone, and a site's is that within a sphere whose radius is about 0.4 of its atom's shortest bond.", "A label such as O3 counts that element's sites, in the structure's order.", "The values with spin–orbit coupling rest on a further run, with no atom moved and the spins started along c. All the others leave it out."], "caution": "Some of these results are doubtful; see the notes after them.", "values": {"magnetic_order": "antiferromagnetic", "kind_of_order_is_decided_in_this_method": false, "net_moment_μB_per_formula_unit": 0.0, "site_moments_μB": {"Cu": [0.7, -0.7], "Mn": [4.33, -4.33], "O3": [0.08, -0.08]}, "with_spin_orbit": {"sizes_of_spin_moments_μB": {"Cu": 0.69, "Mn": 4.32}}, "without_it_on_the_same_k_points": {"sizes_of_spin_moments_μB": {"Cu": 0.7, "Mn": 4.33}}, "list_of_orders": [{"order": "the ground state's order (spins opposed in none of the Cu–Mn pairs at 3.18 Å and all of the Cu–Cu pairs at 6.22 Å)", "energy_meV_per_magnetic_atom": -4.9}, {"order": "Cu opposed to Mn (spins opposed in all of the Cu–Mn pairs at 3.18 Å and none of the Cu–Cu pairs at 6.22 Å)", "energy_meV_per_magnetic_atom": -4.3}, {"order": "spins opposed in 1/4 of the Cu–Mn pairs at 3.18 Å and all of the Cu–Cu pairs at 6.22 Å", "energy_meV_per_magnetic_atom": -3.9}, {"order": "parallel spins", "energy_meV_per_magnetic_atom": 0}]}, "structure": {"origin_choice": 2, "cell": {"a": 8.799, "c": 12.725}, "sites": [["Cu", "4c", 0.25, 0.25, 0.25], ["Mn", "4a", 0.25, 0.25, 0], ["Te", "16k", 0.0378, 0.5703, 0.1174], ["O", "8j", 0.5477, 0.5477, 0.25], ["O", "16k", 0.0215, 0.1214, 0.9515], ["O", "16k", 0.1152, 0.1705, 0.3619]], "relaxed_in": "r²SCAN+U (U = 1.7 eV on Mn)", "starting_structure": "a calculated one from the Materials Project"}, "ground_state": {"method": "r²SCAN+U", "program": "dft", "energy_above_hull_meV_per_atom": 0}, "notes_on_the_results": {"notes": ["By their coarse meshes of k-points, the list's energies can be several meV off.", "The magnetic order is undecided, since the lowest states are too close to rank with confidence. One of them has a net moment of 4.0 μB per formula unit, and the values are for another. Spins are parallel out to 3.18 Å, and opposed in all of the Cu–Cu pairs at 6.22 Å and in all of the Mn–Mn pairs at 6.22 Å. The spins form alternating (100) layers, 4.4 Å apart.", "This is the lowest state found from 15 collinear starts. The list's distances and energies, per Cu or Mn atom, are from rougher runs with fewer k-points, on the structure relaxed from parallel spins. With the full k-points, and relaxed only where that promised a gain, this state lies 4.9 meV per Cu or Mn atom below parallel spins. Relaxing this order promised next to no gain, so its structure is the one to which the parallel start relaxed. The list leaves out further states, from −3.5 up.", "The crystal has moments on Cu, which has no U, and in our tests on such compounds the gap in r²SCAN+U was typically a third of HSE06's."]}}